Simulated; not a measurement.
{"formula": "Sr2ZnSbO6", "space_group": "R-3", "property": "plasma frequency and Fermi velocity", "method": {"name": "r²SCAN", "program": "The DFT code and BoltzTraP2 26.3.1", "known_error": "In our tests on 28 metals, its plasma frequencies missed the measured ones by 13% in the median and were mostly too high, most of all in the magnets Fe and FeSn, at 1.7 and 2.6 times the measured."}, "notes": ["BoltzTraP2 interpolated the bands from 2178 irreducible k-points. The sums over the Fermi surface are at 300 K, without spin–orbit coupling. The plasma frequency is Drude's, unscreened. All electrons are taken to have one mean free path λ, which isn't calculated. Correlations that make electrons heavier are left out.", "These are the figures of the magnetic order that is given, and can change much with that order.", "The remaining notes are on the crystal's structure and ground state.", "r²SCAN can give a metal moments that are too large, or that the real one lacks, and can choose the wrong order."], "caution": "The crystal's structure or ground state is in some doubt; see the notes after the results.", "values": {"plasma_frequency_eV": 1.95, "rms_fermi_velocity_1e5_m_per_s": 1.95, "resistivity_times_mean_free_path_1e-16_ohm_m2": 27.3, "lowest_plasma_frequency_eV": 1.89, "highest_plasma_frequency_eV": 2.08, "resistivity_times_mean_free_path_along_best_axis_1e-16_ohm_m2": 25.5, "resistivity_times_mean_free_path_along_worst_axis_1e-16_ohm_m2": 28.2, "spin_polarisation_of_current_percent": -99}, "structure": {"cell": {"a": 5.678, "c": 13.643}, "sites": [["Sr", "6c", 0, 0, 0.2491], ["Zn", "3a", 0, 0, 0], ["Sb", "3b", 0, 0, 0.5], ["O", "18f", 0.0068, 0.4557, 0.2485]], "relaxed_in": "r²SCAN", "starting_structure": "a calculated one from the Alexandria database"}, "ground_state": {"method": "r²SCAN", "program": "dft", "energy_above_hull_meV_per_atom": 66, "magnetic_order": "ferromagnetic"}, "notes_on_the_results": {"notes": ["The plasma frequency is 1.89 eV in the ab plane and 2.08 along c, with a root mean square of 1.95.", "The resistivity times λ is 28.2 × 10⁻¹⁶ Ω m² in the ab plane and 25.5 along c, with a harmonic mean of 27.3.", "The mean plasma frequency is 0.11 eV for the majority spin and 1.95 eV for the minority spin, which add in squares. In these sums the two spins have 0.01 and 0.48 states per eV and atom, with root-mean-square velocities of 0.96 and 1.96 × 10⁵ m/s. With one relaxation time, the current's spin polarisation is 99%, in favour of the minority spin.", "The remaining notes are on the crystal's structure and ground state.", "The crystal's relaxation began in space group P-1 with 10 atoms in the primitive cell, and ended within 0.03 Å of the higher symmetry of space group R-3.", "The crystal's carriers and moments are those of holes in its anions' p bands. A functional without exact exchange spreads such holes too far, and so can a hybrid on the same symmetric structure. A real crystal would probably trap them, on single anions or in bonds between two, and not be a magnetic metal."]}, "run_times": {"this_property": ["r²SCAN single point with band energies, 8 runs (10 atoms, 9×9×9 k-mesh, spin-polarised): from 27 s (bands at 434 k-points) to 38 s (bands at 320 k-points) on 16 vCPUs (AMD EPYC), summing to 4.4 min.", "BoltzTraP2, band interpolation and Boltzmann transport, 3 runs (10 atoms, 13 bands): from 4 s (290 irreducible k-points) to 21 s (2,178 irreducible k-points) on 4 vCPUs (AMD EPYC), summing to 31 s.", "Together these used 72 vCPU-minutes."]}}